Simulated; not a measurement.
{"formula": "Ga2Si2O7", "space_group": "P2_1/c", "property": "band gap", "method": {"name": "HSE06, without phonons or spin–orbit coupling, but for the values that name the coupling", "program": "dft"}, "notes": ["HSE06's band edges were sought on its k-mesh, at points where the ground state's bands lie at or near their edges, and where its own levels pointed to a narrower gap. So a place that symmetry doesn't fix is usually taken from those bands, and is only rough.", "Coordinates of k are in the reciprocal axes of the conventional cell."], "caution": "The crystal's structure or ground state is in some doubt; see the notes after the results.", "values": {"band_gap_eV": 5.83, "gap_type": "indirect", "valence_top_at": "near k = (0.44, 0.39, 0.24)", "conduction_bottom_at": "Γ", "least_direct_gap_eV": 5.87, "least_direct_gap_at": "Γ", "band_gap_with_spin_orbit_eV": 5.83}, "structure": {"cell": {"a": 4.739, "b": 9.414, "c": 5.525, "beta": 102.29}, "sites": [["Ga", "4e", 0.3487, 0.1823, 0.6462], ["Si", "4e", 0.1519, 0.6014, 0.332], ["O", "2a", 0, 0, 0], ["O", "4e", 0.103, 0.2091, 0.3102], ["O", "4e", 0.2991, 0.5085, 0.1505], ["O", "4e", 0.4043, 0.7018, 0.5019]], "relaxed_in": "r²SCAN", "starting_structure": "a calculated one from the Alexandria database"}, "ground_state": {"method": "r²SCAN", "program": "dft", "energy_above_hull_meV_per_atom": 32, "band_gap_eV": 4.62, "magnetic_order": "none"}, "notes_on_the_results": {"notes": ["Spin–orbit coupling doesn't change the gap in r²SCAN on this structure, and so is taken not to change HSE06's.", "The remaining notes are on the crystal's structure and ground state.", "Learned potentials relaxed some other structures of this formula and put them higher, and DFT didn't calculate them, so one may still be lower."], "on_the_method": {"known_error": "In our tests on crystals other than halides to which it gave 4 to 6 eV, HSE06 missed 14 measured band gaps by 0.4 eV on average, nearly always too narrow, and 28 edges of absorption by as much, either way."}}, "run_times": {"this_property": ["HSE06 single point with band energies (22 atoms, 24 k-points, bands at 3 k-points): 2.5 min on 16 vCPUs (Intel Xeon).", "r²SCAN+SOC single point with band energies (22 atoms, 40 k-points, with a search for the band edges): 8.3 min on 16 vCPUs (Intel Xeon).", "Together these used 2.9 vCPU-hours.", "Of these, the runs added for a study of the band edges with spin–orbit coupling used 2.2 vCPU-hours."]}}